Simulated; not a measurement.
{"formula": "Ra2YbBiO6", "space_group": "Fm-3m", "property": "a calculation that gave no result", "of": {"calculation": "the phonons' Boltzmann equation", "settings": {"functional": "r2SCAN", "temperature": 300, "grain": 100}}, "method": {"name": "the phonons' Boltzmann equation, for the crystal as relaxed in r²SCAN", "program": "dft"}, "notes": ["The remaining notes are on the crystal's structure and ground state.", "Nearly all the compounds of Ra from which the hull is built are copies of like elements' compounds, so a missing competing phase is likelier than usual.", "r²SCAN binds trivalent Yb too weakly, by about 0.6 eV for each Yb atom beyond its usual error, and divalent YbCl₂ by 0.4, in our tests against measurement. It also puts Yb's filled 4f levels too high, which narrows the gap of a compound of divalent Yb or closes it.", "Beside the open 4f shell of trivalent Ce, Eu or Yb, the gap in r²SCAN usually opens at the 4f levels, and was 4 to 8 times too narrow in our tests on five oxides.", "With spin–orbit coupling a gap in r²SCAN is usually too narrow, so it needn't be nearer the real one than the gap without.", "r²SCAN can choose the wrong magnetic order, or give one to a crystal that really has none."], "caution": "The crystal's structure or ground state is in some doubt; see the notes after the results.", "structure": {"cell": {"a": 8.632}, "sites": [["Ra", "8c", 0.25, 0.25, 0.25], ["Yb", "4a", 0, 0, 0], ["Bi", "4b", 0.5, 0.5, 0.5], ["O", "24e", 0.2554, 0, 0]], "relaxed_in": "r²SCAN", "starting_structure": "a guess, made by putting other elements into another crystal's structure, with its cell estimated from like compounds, by learned potentials and a fit to DFT's volumes"}, "ground_state": {"method": "r²SCAN", "program": "dft", "energy_above_hull_meV_per_atom": 0, "magnetic_order": "antiferromagnetic", "kind_of_order_is_decided_in_this_method": false}, "notes_on_the_results": {"notes": ["The conductivity isn't settled, since in 2 of the first 2 pairs of displaced supercells the electrons settled with other magnetic moments than the crystal's at rest.", "The remaining notes are on the crystal's structure and ground state.", "The crystal's relaxation began in space group R-3 with 10 atoms in the primitive cell, and ended within 0.03 Å of the higher symmetry of space group Fm-3m.", "The magnetic order is undecided, since the lowest states are too close to rank with confidence.", "The gap depends on the order: in r²SCAN and on the same k-points, another state, with a net moment of 1.0 μB per formula unit, has a gap that is 0.13 eV narrower."]}, "run_times": {"this_calculation": ["Drawing of randomly displaced supercells: 2 s on 4 vCPUs (AMD EPYC).", "r²SCAN single point, with its SCF unconverged, 4 runs (spin-polarised): from 5.2 min (60 atoms, 2×2×2 k-mesh) to 24 min (100 atoms, 6 k-points) on 16 vCPUs (AMD EPYC), summing to 58 min.", "r²SCAN single point, 4 runs (spin-polarised): from 12 min (60 atoms, 2×2×2 k-mesh) to 2.9 h (100 atoms, 6 k-points) on 32 vCPUs (AMD EPYC), summing to 4.6 h.", "Together these used 163 vCPU-hours."]}}